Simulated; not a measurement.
{"formula": "GeS", "space_group": "Pnma", "property": "the electronic and static permittivities, Born charges and optical vibrations at Γ", "method": {"name": "the dielectric response, starting from the crystal as relaxed in HSE06", "program": "our DFT code", "run_in": "HSE06", "by_quantity": ["birefringence: HSE06, of the electrons alone, at long wavelengths; in size", "refractive index: HSE06, of the electrons alone, at long wavelengths"], "in_general": "Perturbation theory gives the electronic permittivity and, except in most magnets, the Born charges. Where it can't take the ground state's functional, another stands in. Harmonic vibrations give the ions' part. Against measurements, r²SCAN's electronic permittivity was typically 5% off (HSE06's 2%), at worst 31% high or 66% low, and the top frequency 3%. Across 120 crystals, r²SCAN's static permittivity was typically 4% off below 20, and 21% above. Our DFT code gives the electrons' response and force constants. A repeat uses VASP. Our own scripts take slopes where runs give only forces or Berry phases, impose symmetry and sum rules, find the modes, and apply Gonze and Lee's formulas.", "caveats": ["Our DFT code calculated the response to a field and the vibrations at Γ by perturbation theory in HSE06, for the relaxed crystal. The force constants come from a coarser k-mesh than usual, and are corrected by the change that r²SCAN shows between the two. The field's k-mesh was a little too coarse. So the response is corrected by two thirds of the change that r²SCAN shows from that mesh to a converged one, since HSE06's electronic permittivity changed by about that share in our tests."]}, "values": {"electronic_permittivity": 9.2, "static_permittivity": 15.5, "refractive_index": 3.034, "birefringence": 0.16, "lowest_optical_vibration_at_Γ_in_cm⁻¹": 36, "highest_vibration_at_Γ_without_the_longitudinal_shift_in_cm⁻¹": 348, "highest_vibration_at_Γ_with_the_longitudinal_shift_in_cm⁻¹": 348}, "structure": {"cell": {"a": 10.826, "b": 3.597, "c": 4.497}, "sites": [["Ge", "4c", 0.128, 0.25, 0.1338], ["S", "4c", 0.3443, 0.25, 0.9887]], "relaxed_in": "HSE06", "starting_structure": "a measured one from the Crystallography Open Database"}, "notes_on_the_results": {"notes": ["Our DFT code calculated the response to a field and the vibrations at Γ by perturbation theory in HSE06, for the relaxed crystal. The force constants come from a coarser k-mesh than usual, and are corrected by the change that r²SCAN shows between the two. The field's k-mesh was a little too coarse. So the response is corrected by two thirds of the change that r²SCAN shows from that mesh to a converged one, since HSE06's electronic permittivity changed by about that share in our tests. Uncorrected, its mean is 9.03.", "Electronic permittivity ε∞, with the ions held: 8.78 along a, 9.76 along b and 9.07 along c, with a mean of 9.20. Well below the gap and above the vibrations, the mean gives a refractive index of 3.034, and the birefringence is 0.160. Light that passes straight through the layers has indices of 3.011 and 3.124, which differ by 0.112.", "Born charges in e, as means over directions: Ge +2.61 (principal values +2.16, +2.77 and +2.90), S −2.61 (principal values −3.42, −2.90 and −1.51).", "Static permittivity, with the ions free and the cell held: 13.3 along a, 18.1 along b and 15.1 along c, with a mean of 15.5. For a field straight across the layers it is 13.3. Of the 6.30 that the ions add to the mean, 2.78 comes from the vibration at 226 cm⁻¹ (kinetic energy 69% S and 31% Ge), 1.40 from that at 284 cm⁻¹ (74% S and 26% Ge) and 1.05 from that at 267 cm⁻¹ (71% S and 29% Ge). The lowest vibration that adds 0.1 or more is at 108 cm⁻¹ (71% Ge and 29% S), and adds 0.59. The polar vibrations' mean frequency, weighted by what each adds and taken over inverse squares, is 206 cm⁻¹.", "Optical vibrations at Γ, without the longitudinal shift, run from 36 to 348 cm⁻¹, and number 21. The lowest one's kinetic energy is 71% Ge and 29% S, and the highest one's 73% S and 27% Ge. With the field that a long polar wave brings, the polar vibrations reach 345 cm⁻¹ at most, so the highest frequency is still the 348 of one that isn't polar."]}, "run_times": {"this_calculation": ["Our DFT code, HSE06 DFPT Γ-point phonons with their ground state (8 atoms, 36 k-points): 3.1 min on 16 vCPUs (Intel Xeon).", "Our DFT code, r²SCAN DFPT Γ-point phonons with their ground state (8 atoms, 36 k-points): 52 s on 4 vCPUs (Intel Xeon).", "Our DFT code, r²SCAN DFPT Γ-point phonons with their ground state (8 atoms, 120 k-points): 58 s on 16 vCPUs (Intel Xeon).", "Our DFT code, HSE06 single point (8 atoms, 60 k-points): 33 s on 16 vCPUs (Intel Xeon).", "Our DFT code, HSE06 DFPT permittivity and Born charges with their ground state (8 atoms, 60 k-points): 19 min on 16 vCPUs (AMD EPYC).", "Our DFT code, r²SCAN DFPT permittivity and Born charges with their ground state (8 atoms, 60 k-points): 70 s on 4 vCPUs (AMD EPYC).", "Our DFT code, r²SCAN DFPT permittivity and Born charges with their ground state (8 atoms, 120 k-points, 288-point k-mesh for the field's response in a reduced basis): 1.8 min on 16 vCPUs (AMD EPYC).", "Together these used 7.0 vCPU-hours."]}}